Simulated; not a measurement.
{"title": "A matched pair for the selective deposition of Ru: Ru(PhEt)(Et-chd), with pyridine as the inhibitor, on TiN(100) and on Si₃N₄", "precursor": "Ru(PhEt)(Et-chd) [(1-ethyl-1,4-cyclohexadiene)(ethylbenzene)ruthenium]", "inhibitor": "pyridine", "co-reactant": "H₂ [hydrogen]", "series": ["Selective deposition: each precursor, after pyridine, on two surfaces. The first is bare TiN(100), and the second is amorphous Si₃N₄ with 4.3 NH₂ and 4.3 NH per nm²", "Selective deposition: Ru(PhEt)(Et-chd) [(1-ethyl-1,4-cyclohexadiene)(ethylbenzene)ruthenium], after each inhibitor, on two surfaces. The first is bare TiN(100), and the second is amorphous Si₃N₄ with 4.3 NH₂ and 4.3 NH per nm²"], "method": "Plane-wave PAW DFT, on periodic slabs. Learned potentials quenched any glass and proposed the poses and paths, and r²SCAN+rVV10 refined the lowest, so it gives the structures, bond lengths and charges. The other functionals' energies are single points on those structures, with hybrids only where the slab has a gap. A lower pose or path may exist, and only a few sorts of first reaction were searched. On a layer those were up to three sorts at what is left of the surface, and one attack on the inhibitor.", "known_errors": "Such calculations failed our test of whether they predict a measured selectivity. A kinetic rule, which we fixed beforehand, turned their energies into a call of growth on one surface, on the other, or with no selectivity. It was right for 22 of 50 published cases (44%), where always saying “no selectivity” is right for 25. Of the 25 selective cases it got 6 and had 3 backwards, and it called 9 of the other 25 selective. Where all the functionals agreed it was right for 19 of 38. On 24 further cases it got 11, as does that same guess. This tests the slabs, the energies and that rule together, and says nothing of any one energy's accuracy. The simpler comparisons of rates that are given here weren't tested themselves, and neither they nor the methods' agreement should be read as a forecast of whether or where a film grows. Each surface is one small, ideal patch, which is taken to stay as it is. A rate is that of the most reactive site that was found, however scarce, so a face with few such sites can seem as reactive as one with many. Steps, grain boundaries, dirt, later reactions, the precursor's decomposition in the gas and the growth of nuclei are left out, so a ratio of first steps' rates isn't a film's selectivity. This method's transition states missed our check against measurements: r²SCAN+rVV10 put 18 of 19, mostly of small molecules on silicon and metals, lower against the gas than experiments do, and was off by 0.38 eV on average (76% of their mean size, or 3.7 decades in a rate at 250 °C), and rev-vdW-DF2 by 0.30 eV (59%). A second check judged r²SCAN+rVV10's mean errors by pass marks that we fixed beforehand. Its measurements are mostly of small molecules, and its desorptions mostly of weakly bound ones, near 200 K. The 55 free-energy barriers to desorption from metals were 22% off, mostly too high, which passes, but is no better than guessing one value for all (rev-vdW-DF2 was 30% off, mostly too low, and misses). Without Au and Ag r²SCAN+rVV10's error is 32%, which would miss. The 31 on bare oxides and graphite were 18% off, which passes (rev-vdW-DF2 was 29% off, and misses). The 20 prefactors of desorption were 1.5 decades off, mostly too high, which only just passes, but is no better than guessing one value for all. The 16 free-energy barriers to a first reaction on metals were 26% off, mostly too low, which misses (rev-vdW-DF2 was 26% off, mostly too low, and misses). The 14 free-energy barriers to a layer's decomposition on metals were 51% off, mostly too high, which misses, and is no better than guessing one value for all (rev-vdW-DF2 was 50% off, and misses). The worst was four times too high, in a perfect layer that left its fragments no free site, and 3 more layers gave no value. The 10 chances that a precursor reacts at a collision were 4.2 decades off, too high in 8, which misses, and is no better than guessing one value for all (rev-vdW-DF2 was 4.0 decades off, too high in 8, and misses). About half of those references are our estimates from the dose that saturates a face, whereas the calculation is for its best site. The 12 chances that H₂ or CH₄ reacts at a collision with a metal were 1.6 decades off, too high in 12, which passes (rev-vdW-DF2 was 1.0 decades off, too high in 10, and passes). The 43 full layers' densities were 27% off, which misses. On metals the outcome was right for 42 of 43 molecules that react on heating, and 18 of 27 that leave whole, which misses. Another 5 of its slowest cases hadn't ended. No rate was checked for a precursor of Mo, Ru or Hf, on a native oxide, or for any precursor on a layer. The Si₃N₄ slab isn't in its lowest form. The values here count from the slab as it was prepared, unless they say otherwise.", "definitions": "Energies are electronic ones, in eV, with no zero-point term. A binding energy, a top and a reaction energy count from the surface and the molecule apart, and are negative where they lie lower. A reaction's top is its highest saddle, or what stands in for one, and its products may lie higher still. Its barrier is that top above the whole molecule's bound state, as it's given. No barrier was searched between that state and the gas or a path's start, so the desorption barrier is taken as the binding's size. A reaction's values are those of the site where its path was followed, and its product may lie lower at another. A table of the fastest reaction's rates takes each method's own fastest at each temperature. But on a layer each reaction's way in from the gas was followed too, and gives the top where it's the harder step. A layer's loss counts from the intact layer, with any co-reactant apart. It's that of one of the better-held molecules, so a weaker one may go sooner, and the last ones later. A method that has no value for it is given r²SCAN+rVV10's in the fates. Those and the uptakes are a freshly dosed layer's, before any co-reactant. A star marks what is bound to the surface, and ·H a molecule or ligand that has taken up a hydrogen.", "rates": {"about": "Rates are by transition-state theory, from each named method's energies on r²SCAN+rVV10's structures, with a value for each temperature. The spread is the range of the methods' logarithms. rev-vdW-DF2 and optB88-vdW are close kin, so their agreement shows little. Gases are ideal, with their translation, rigid rotation, symmetry number and spin. Calculated vibrations are r²SCAN+rVV10's harmonic ones, of the whole molecule and of the surface's light atoms that it engages. A small imaginary one counts as real, and any under 50 cm⁻¹ is raised to that. Estimated vibrations come from a rule of ours, which turns a gas's rigid motions into soft vibrations and is fitted to calculated ones, so their prefactors are only typical ones. On 919 calculated states, most of them outside that fit, it misses the free energy's thermal part by 12% on average (about 13-fold in a rate at 280 °C), and by far more with bulky ligands, so it's shifted to match a like calculated state where there is one. For a bulky precursor that is bonded or reacting on an insulator's layer, that shift instead comes from fits of ours to how tightly its structure is held, made on about 4,000 calculated states. With each face left out in turn, they miss those states' thermal part by 5% on average (about threefold in a rate at 250 °C). They're less sure in the most crowded states, and at a top that is no saddle. On a conductor's layer the same fits are used, and are less sure, since they were made on insulators. They're corrected there by half of their mean miss on the clean face, for that precursor or else for others. Every site is taken to cover 0.2 nm², to match the calculated one, to ignore its neighbours and to trap each molecule that strikes it while it's empty. Desorption follows from that by detailed balance. “At once” marks a constant over kT/h, about 10¹³ s⁻¹, where this theory fails and no spread is given. A reaction's rate is how fast an unreacted site is converted for good, if that were its only reaction. A product can fall back until its by-product leaves, or until a further step uses it up, which is assumed to take a second. Only the time that a site spends unreacted is counted, so a rate can exceed that step's. A layer's group that leaves as a molecule counts as lost only once it's in the gas. An H atom that splits off an arriving molecule on a metal is assumed not to return. The rate includes the wait for a molecule, so it can't exceed the collisions, and methods that all reach that limit may still differ on the barrier. Tunnelling, other conformers and a weakly bound molecule's free gliding are left out, so the spread isn't the whole error. These are single steps on an ideal face, and not rates of growth.", "celsius": [150, 250, 350], "pressures_Pa": {"precursor": 10, "inhibitor": 100, "co-reactant": 100}}, "surfaces": {"TiN(100)": {"is": "bare TiN(100)", "work_function_eV": {"r²SCAN+rVV10": 2.79}}, "Si₃N₄": {"is": "amorphous Si₃N₄ with 4.3 NH₂ and 4.3 NH per nm²", "note": "This is one patch of 1.2 nm² of one glass, whose sites differ from each other and from other patches'. Its top has tetrahedra that share an edge, which may be unusually reactive.", "slab's_band_edges_from_the_vacuum_eV": {"r²SCAN+rVV10": {"highest_filled": -4.53, "lowest_empty": -0.76}, "HSE06-D3(BJ)": {"highest_filled": -5.15, "lowest_empty": -0.75}}}}, "precursor_on_the_clean_surfaces": {"TiN(100)": {"cell": "1.16 nm², 104 atoms before the gas, 3×3 k-points and 510 eV", "doubts": ["Some of these results are doubtful; see the notes after them."], "whole_molecule": {"held_by": "no bond or hydrogen bond, going by distances", "shortest_distances_Å": {"its H to the face's Ti": 2.38}, "its_most_stretched_bond": "Ru–C, by 4%", "bader_charge_of_the_bound_molecule_e": -0.11, "binding_energy_eV": {"r²SCAN+rVV10": -1.24, "rev-vdW-DF2": -1.01, "optB88-vdW": -1.31, "spread": "0.30 eV (24%)"}, "vibrations": "calculated", "desorption": {"log10_rate_constant_per_second": {"r²SCAN+rVV10": [4.2, 6.9, 8.7], "rev-vdW-DF2": [7.0, 9.2, 10.6], "optB88-vdW": [3.4, 6.2, 8.1], "spread": [3.6, 3.0, 2.5]}}}, "fastest_reaction_by_r²SCAN+rVV10_at_250_C": {"equation": "Ru(PhEt)(Et-chd) → Ru(PhEt)* + Et-chd*", "doubts": ["Some of these results are doubtful; see the notes after them."], "sort": "scission of its Ru–Et-chd bond", "lengths_at_its_top_Å": {"Ru–C, parting": 2.12}, "bader_charge_of_the_gas's_atoms_at_its_end_e": -0.46, "vibrations": "calculated", "log10_prefactor_per_second_at_250_C": 13.0, "notes_on_the_results": {"doubts": ["Another proposed path, which might be lower, came to nothing in DFT.", "Its saddle is very loose, or another motion's.", "On its path the molecule comes near its periodic image, so the values include that contact.", "Its reaction energy is that of a lower form of the product, to which no way was calculated."]}}, "other_reactions": [{"equation": "Ru(PhEt)(Et-chd) → Ru(Et-chd)* + PhEt*", "notes_on_the_results": {"doubts": ["No path was found."]}}], "notes_on_the_results": {"doubts": ["The bound molecule comes within 2.4 Å of its periodic image, so its energy includes that contact.", "The lowest pose, at -1.90 eV in r²SCAN+rVV10, has one of the molecule's own bonds open. It isn't taken as the bound molecule, as a reaction's path opens such a bond on its way. That can be easy, and a molecule that settles in that pose is held more firmly, and may face higher barriers, than is given.", "No result was reached for scission of its Ru–PhEt bond, which might be fast."]}}, "Si₃N₄": {"cell": "1.16 nm², 105 atoms before the gas, 1×1 k-points and 510 eV", "doubts": ["Some of these results are doubtful; see the notes after them."], "whole_molecule": {"held_by": "no bond or hydrogen bond, going by distances", "shortest_distances_Å": {"its H to the face's Si": 2.91}, "bader_charge_of_the_bound_molecule_e": -0.02, "binding_energy_eV": {"r²SCAN+rVV10": -1.01, "rev-vdW-DF2": -0.88, "optB88-vdW": -1.17, "HSE06-D3(BJ)": -1.16, "ωB97M-V": -1.13, "spread": "0.29 eV (29%)"}, "vibrations": "calculated", "desorption": {"log10_rate_constant_per_second": {"r²SCAN+rVV10": [7.4, 9.5, 10.8], "rev-vdW-DF2": [8.9, 10.7, 11.9], "optB88-vdW": [5.5, 7.9, 9.5], "HSE06-D3(BJ)": [5.7, 8.1, 9.7], "ωB97M-V": [8.3, 9.9]}}}, "fastest_reaction_by_r²SCAN+rVV10_at_250_C": {"equation": "Ru(PhEt)(Et-chd) → Ru(PhEt)* + Et-chd", "doubts": ["Its top is the highest structure on the lowest way through all that DFT's search calculated, and may be no true saddle.", "Some of these results are doubtful; see the notes after them."], "sort": "loss of its Et-chd to the gas", "lengths_at_its_top_Å": {"Ru–C, parting": 4.72, "Ru–N, forming": 2.32}, "desorption_barrier_of_the_by_product_eV": {"rev-vdW-DF2": 0.47, "optB88-vdW": 0.73, "HSE06-D3(BJ)": 0.61}, "vibrations": "calculated", "log10_prefactor_per_second_at_250_C": 15.1, "notes_on_the_results": {"doubts": ["An approximate top stands in for its transition state, so its rate is rough.", "The total spin changes on its way, and that crossing wasn't calculated."]}}, "other_reactions": [{"equation": "N–H* + Ru(PhEt)(Et-chd) → N–Ru(PhEt)(Et-chd·H)*", "doubts": ["Some of these results are doubtful; see the notes after them."], "notes_on_the_results": {"doubts": ["At 250 °C its product mostly falls back.", "Its path passes through a reacted state 0.4 eV below its product in r²SCAN+rVV10, in which the new bonds aren't yet those of the equation. The reaction may stop there, and that earlier step has no rate of its own here."]}}, {"equation": "N–H* + Ru(PhEt)(Et-chd) → N–Ru(Et-chd)(PhEt·H)*", "doubts": ["Some of these results are doubtful; see the notes after them."], "notes_on_the_results": {"doubts": ["At 250 °C its product mostly falls back.", "On its path the molecule comes near its periodic image, so the values include that contact."]}}], "notes_on_the_results": {"doubts": ["The bound molecule comes within 2.9 Å of its periodic image, so its energy includes that contact."]}}}, "inhibitor_on_the_clean_surfaces": {"TiN(100)": {"cell": "1.16 nm², 104 atoms before the gas, 3×3 k-points and 510 eV", "whole_molecule": {"held_by": "1 bond between its N and the face's Ti and 1 bond between its C and the face's Ti", "shortest_distances_Å": {"its N to the face's Ti": 2.06, "its C to the face's Ti": 2.26}, "its_most_stretched_bond": "C–C, by 6%", "bader_charge_of_the_bound_molecule_e": -1.06, "binding_energy_eV": {"r²SCAN+rVV10": -1.34, "rev-vdW-DF2": -0.94, "optB88-vdW": -1.07, "spread": "0.40 eV (30%)"}, "vibrations": "calculated", "desorption": {"log10_rate_constant_per_second": {"r²SCAN+rVV10": [2.6, 5.6, 7.6], "rev-vdW-DF2": [7.4, 9.5, 10.9], "optB88-vdW": [5.8, 8.2, 9.8], "spread": [4.8, 3.9, 3.3]}}}, "fastest_reaction_by_r²SCAN+rVV10_at_250_C": {"equation": "pyridine → C₅H₄N* + H*, by C–H scission, on the face's metal atoms", "doubts": ["Some of these results are doubtful; see the notes after them."], "sort": "scission of one of its C–H bonds on the face's metal atoms", "lengths_at_its_top_Å": {"C–H, parting": 1.75}, "bader_charge_of_the_gas's_atoms_at_its_end_e": -1.12, "reaction_energy_eV": {"r²SCAN+rVV10": -0.69, "rev-vdW-DF2": -0.35}, "vibrations": "calculated", "log10_prefactor_per_second_at_250_C": 14.2, "notes_on_the_results": {"doubts": ["By r²SCAN+rVV10 at 250 °C its H could return within a second, so its rate holds only if that H is carried off."]}}, "other_reactions": [{"equation": "pyridine → C₅H₄N* + H*, by C–H scission, with the H going to the face's N", "r²SCAN+rVV10": {"reaction_energy_eV": -0.17}, "notes_on_the_results": {"doubts": ["At 250 °C its product mostly falls back."]}}]}, "Si₃N₄": {"cell": "1.16 nm², 105 atoms before the gas, 1×1 k-points and 510 eV", "whole_molecule": {"held_by": "1 bond between its N and the face's Si", "shortest_distances_Å": {"its N to the face's Si": 2.22}, "bader_charge_of_the_bound_molecule_e": 0.0, "binding_energy_eV": {"r²SCAN+rVV10": -0.68, "rev-vdW-DF2": -0.63, "optB88-vdW": -0.75, "HSE06-D3(BJ)": -0.72, "ωB97M-V": -0.72, "spread": "0.12 eV (18%)"}, "vibrations": "calculated", "desorption": {"log10_prefactor_per_second_at_250_C": 17.0, "log10_rate_constant_per_second": {"r²SCAN+rVV10": [10.3, 11.6, 12.4], "rev-vdW-DF2": [10.9, 12.1, 12.9], "optB88-vdW": [9.5, 10.9, 11.9], "HSE06-D3(BJ)": [9.8, 11.2, 12.1], "ωB97M-V": [9.8, 11.2, 12.1], "spread": [1.4, 1.2, 1.0]}}}, "reactions": "None was found, of the sorts that are searched."}}, "inhibitor_layers": {"TiN(100)": {"form": "a layer of C₅H₄N from pyridine, held by C–Ti and N–Ti bonds (pyridine → C₅H₄N* + ½ H₂)", "doubts": ["Some of these results are doubtful; see the notes after them."], "molecules_in_the_cell": 8, "molecules_per_nm2": 4.5, "height_Å": 5.4, "bonds_to_the_face": {"C–Ti": {"for_each_molecule": 1.0, "mean_Å": 2.22}, "N–Ti": {"for_each_molecule": 1.0, "mean_Å": 2.19}}, "share_of_the_face_hidden_from_above": 0.89, "widest_opening_from_above_Å": 1.6, "widest_opening_with_one_missing_Å": 2.1, "energy_of_adding_the_first_eV": {"r²SCAN+rVV10": -0.8, "rev-vdW-DF2": -0.61, "optB88-vdW": -0.74, "spread": "0.19 eV (24%)"}, "loss_by_H₂": {"equation": "C₅H₄N* + H₂ → pyridine + H*", "reaction_energy_with_the_by_product_in_the_gas_eV": {"r²SCAN+rVV10": 0.79, "rev-vdW-DF2": 0.69, "optB88-vdW": 0.88, "spread": "0.19 eV (24%)"}, "vibrations": "calculated", "log10_rate_per_molecule_per_second": {"r²SCAN+rVV10": [-2.2, -1.1, -0.3], "rev-vdW-DF2": [-2.5, -1.3, -0.6], "optB88-vdW": [-3.0, -1.7, -0.9], "spread": [0.8, 0.6, 0.6]}}, "notes_on_the_results": {"doubts": ["The program warned of the cell with 1 molecule (density in vacuum).", "The program warned of the cell with 2 molecules (density in vacuum).", "The program warned of the cell with 3 molecules (density in vacuum).", "The program warned of the cell with 4 molecules (density in vacuum).", "The program warned of the cell with 5 molecules (density in vacuum).", "The program warned of the cell with 6 molecules (density in vacuum).", "The program warned of the cell with 7 molecules (density in vacuum).", "The program warned of the cell with 8 molecules (density in vacuum).", "The program warned of the cell with 9 molecules (density in vacuum).", "The program warned of the layer with a hole (density in vacuum)."]}}, "Si₃N₄": {"no_layer": "No layer was built, since by r²SCAN+rVV10 the whole molecule leaves within a second even at 100 °C, and no reaction that was found would leave a lasting product within an hour at 1 kPa and up to 400 °C."}}, "precursor_on_a_full_layer": {"TiN(100)": {"cell": "1.78 nm², with 240 atoms in the slab and its layer, 2×2 k-points and a cutoff of 510 eV", "not_searched": ["The clean face's reaction Ru(PhEt)(Et-chd) → Ru(Et-chd)* + PhEt* wasn't searched here."], "whole_molecule": {"held_by": "no bond or hydrogen bond, going by distances", "shortest_distances_Å": {"its H to an inhibitor's C": 2.54}, "height_of_its_Ru_above_the_undisturbed_layer's_highest_heavy_atom_Å": 3.2, "bader_charge_of_the_bound_molecule_e": 0.01, "binding_energy_eV": {"r²SCAN+rVV10": -0.66, "rev-vdW-DF2": -0.53, "optB88-vdW": -0.79, "spread": "0.26 eV (39%)"}, "vibrations": "estimated", "desorption": {"log10_rate_constant_per_second": {"r²SCAN+rVV10": [12.6, "at once", "at once"], "rev-vdW-DF2": ["at once", "at once", "at once"], "optB88-vdW": [11.0, 12.5, "at once"]}}}}}, "precursor_on_a_layer_with_one_molecule_missing": {"TiN(100)": {"cell": "1.78 nm², with 230 atoms in the slab and its layer, 2×2 k-points and a cutoff of 510 eV", "not_searched": ["The clean face's reaction Ru(PhEt)(Et-chd) → Ru(Et-chd)* + PhEt* wasn't searched here."], "whole_molecule": {"held_by": "no bond or hydrogen bond, going by distances", "shortest_distances_Å": {"its H to an inhibitor's H": 2.05}, "height_of_its_Ru_above_the_undisturbed_layer's_highest_heavy_atom_Å": 3.2, "bader_charge_of_the_bound_molecule_e": 0.01, "binding_energy_eV": {"r²SCAN+rVV10": -0.65, "rev-vdW-DF2": -0.55, "optB88-vdW": -0.8, "spread": "0.25 eV (38%)"}, "vibrations": "estimated", "desorption": {"log10_rate_constant_per_second": {"r²SCAN+rVV10": [12.7, "at once", "at once"], "rev-vdW-DF2": ["at once", "at once", "at once"], "optB88-vdW": [10.9, 12.5, "at once"]}}}}}, "comparison": {"about": "These are calculated steps on ideal slabs, and no forecast of whether or where a film grows, even where the methods agree. A rule that we built on such steps called 22 of 50 published cases of selective deposition rightly (44%), where always saying “no selectivity” gets 25. What follows comes from the same states as the rates above. The precursor's uptake is how often an empty site gains it for at least a second. Where the bound molecule stays that long, every collision is assumed to count, less any that a calculated saddle before that state turns back. Otherwise it's the collisions times the chance of its likeliest reaction that leaves its central atom there. It has a range where a product can fall back or carry that atom off, or where the whole molecule, if it ignored its neighbours, would fill most sites but leaves within a second, as the further step that uses that state up takes a second or no time. Where r²SCAN+rVV10 has a by-product leave within that second, its calculated exit is the further step, and gives no range. By our own criterion the inhibitor stays where a lone molecule takes the layer's form within 100 s at 100 Pa, and then can't return to the gas within a second. A form that loses an H to a metal, or an acidic one to a bare metallic nitride's N or a metal's adsorbed O (whose hop to the metal is assumed), stays instead unless it's over 0.2 eV uphill in free energy, with that H adsorbed or gone as H₂ at 0.1 Pa, and always where we lack the H's energy. The layer is then taken to be complete, unless heat removes one of its molecules, or takes one over the top of a scission on a metal (other than a β hydrogen's), within a second, which may only thin it, and the precursor then has no rate. Nor has it where a form that wouldn't last crosses such a top, or loses one of two fragments other than H, sooner than it returns to the gas. Otherwise, where no form stays the surface is taken to be clean, though a few molecules may still break there, and where only another form does, whose layer wasn't calculated, the precursor has no rate. A layer is full by our own cut-off on what a further molecule gains, and a missing molecule's site is as it was before the inhibitor came. Further bonds, cross-links and reactions of a molecule's leftover ligands are left out, and only a few sorts of loss were searched. A form that has given off a by-product is assumed not to return, though on a hydroxylated oxide it might, by taking a neighbouring OH's proton.", "the_inhibitor's_fate": {"TiN(100)": {"note": "These leave out its decomposition, which has no calculated rate.", "r²SCAN+rVV10": ["stays unless it decomposes", "stays unless it decomposes", "stays unless it decomposes"], "rev-vdW-DF2": ["stays unless it decomposes", "stays unless it decomposes", "stays but may not fill its layer"], "optB88-vdW": ["stays unless it decomposes", "stays unless it decomposes", "stays unless it decomposes"]}, "Si₃N₄": {"r²SCAN+rVV10": ["doesn't stay", "doesn't stay", "doesn't stay"], "rev-vdW-DF2": ["doesn't stay", "doesn't stay", "doesn't stay"], "optB88-vdW": ["doesn't stay", "doesn't stay", "doesn't stay"], "HSE06-D3(BJ)": ["doesn't stay", "doesn't stay", "doesn't stay"], "ωB97M-V": ["doesn't stay", "doesn't stay", "doesn't stay"]}}, "log10_of_the_precursor's_uptake_on_TiN(100)_over_that_on_Si₃N₄": {"without the inhibitor": {"r²SCAN+rVV10": ["8.6 to 10.9", 7.9, 6.2], "rev-vdW-DF2": ["5.5 to 11.6", "4.7 to 8.9", "4.2 to 7.2"], "optB88-vdW": ["5.9 to 18.2", "5.0 to 8.8", "4.4 to 6.5"], "spread": [7.3, 3.2, 2.0]}}, "at_250_C": {"the inhibitor": "By r²SCAN+rVV10, on TiN(100) the inhibitor stays unless it decomposes, and on Si₃N₄ it doesn't stay. On TiN(100) the layer's form lasts only if the H that it loses is carried off. On TiN(100) H₂ removes a better-held molecule of the layer in about 10^1 s (C₅H₄N* + H₂ → pyridine + H*, +0.8 eV). What that leaves can differ from the calculated gap. On TiN(100) no rate is given for the layer's loss by heat.", "without the inhibitor": "By r²SCAN+rVV10, on TiN(100) the precursor is taken up by reacting (Ru(PhEt)(Et-chd) → Ru(PhEt)* + Et-chd*), at about 10^-3 s⁻¹. On TiN(100) that reaction may have an easier way than the one that is given, so the rate may be too low. On TiN(100) a reaction whose path wasn't found could be faster. On Si₃N₄ the precursor is taken up by reacting (Ru(PhEt)(Et-chd) → Ru(PhEt)* + Et-chd), at under 10^-10 s⁻¹. On Si₃N₄ the top is approximate, so the rate is rough. On Si₃N₄ that reaction may have an easier way than the one that is given, so the rate may be too low. Its calculated uptake is at least tenfold faster on TiN(100) by all 3 methods. It's under 10^-4 s⁻¹ on both by rev-vdW-DF2."}}, "run_times": {"about": "Measured hours of all the calculations that this pair draws on, most of which other records share. A card is a GPU.", "programs": ["dft", "dft", "PET-MAD-S 1.6.0", "simple-dftd3 1.7"], "r²SCAN+rVV10": {"core_hours": 1460.02, "card_hours": 2.1}, "rev-vdW-DF2": {"core_hours": 123.08}, "optB88-vdW": {"core_hours": 145.52}, "HSE06-D3(BJ)": {"core_hours": 0.04, "card_hours": 0.12}, "ωB97M-V": {"core_hours": 0.1, "card_hours": 0.19}, "searches, and other runs": {"core_hours": 603.23, "card_hours": 0.21}}}